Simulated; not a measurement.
{"formula": "Ge3N4", "space_group": "P6_3/m", "property": "electronic permittivity and Born charges", "method": {"name": "HSE06 perturbation theory, with the ions held, on the structure from r²SCAN", "program": "dft", "known_error": "In our tests of HSE06 on 19 crystals without moments, the electronic permittivity was typically 2% from the measured one, and at worst 35% too low."}, "notes": ["The indices and the reflectance, at normal incidence, hold well below the gap and above the vibrations, and the polarisability is by Clausius and Mossotti's relation. A single permittivity is a mean over directions, and the single index and the reflectance follow from the mean electronic permittivity. The principal indices are listed lowest first, and the birefringence is their spread.", "Tensors have x along a and y in the plane of a and b, and a Born tensor is that of the atom at its site's listed position, with a row for each direction of the field. An element's sites are numbered in the structure's order.", "The structure's stability wasn't tested in HSE06.", "The remaining notes are on the crystal's structure and ground state.", "The gap in r²SCAN is typically 20 to 30% too narrow, by our tests."], "values": {"electronic_permittivity": 4.54, "refractive_index": 2.13, "principal_refractive_indices": [2.119, 2.119, 2.154], "birefringence": 0.035, "reflectance_below_the_gap": 0.13, "electronic_polarisability_Å3_per_formula_unit": 11.2, "electronic_permittivity_tensor": [[4.49, 0, 0], [0, 4.49, 0], [0, 0, 4.64]], "born_charges_e": [{"site": "Ge", "mean": 3.41, "tensor": [[3.5, -0.17, 0], [-0.17, 3.31, 0], [0, 0, 3.41]]}, {"site": "N1", "mean": -2.55, "tensor": [[-2.99, -0.02, 0], [0.02, -2.99, 0], [0, 0, -1.66]]}, {"site": "N2", "mean": -2.56, "tensor": [[-2.85, 0.72, 0], [0.71, -1.96, 0], [0, 0, -2.86]]}]}, "measured": ["Measured on Ge3N4 (Fd-3m): refractive index 2.4 (Brillouin scattering combined with laser ultrasonics)."], "structure": {"cell": {"a": 8.043, "c": 3.08}, "sites": [["Ge", "6h", 0.1713, 0.4063, 0.25], ["N", "2c", "1/3", "2/3", 0.25], ["N", "6h", 0.3306, 0.3028, 0.25]], "relaxed_in": "r²SCAN", "starting_structure": "a calculated one from the Materials Project"}, "ground_state": {"method": "r²SCAN", "program": "dft", "energy_above_hull_meV_per_atom": 0, "magnetic_order": "none"}, "notes_on_the_results": {"notes": ["The field's k-mesh was a little too coarse. So the response is corrected by two thirds of the change that r²SCAN shows from that mesh to a converged one, since HSE06's electronic permittivity changed by about that share in our tests. Uncorrected, its mean is 4.53."]}, "run_times": {"this_property": ["HSE06 single point (14 atoms, 54 k-points): 17 s on 16 vCPUs (AMD EPYC).", "HSE06 DFPT permittivity and Born charges with their ground state (14 atoms, 54 k-points): 4.8 min on 16 vCPUs (AMD EPYC).", "r²SCAN DFPT permittivity and Born charges with their ground state, 2 runs (14 atoms): 19 s (54 k-points) and 2.9 min (144 k-points, 432-point k-mesh for the field's response in a reduced basis) on 16 vCPUs.", "Together these used 2.2 vCPU-hours."]}}